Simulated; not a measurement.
{"formula": "InIrSe3", "space_group": "C2", "property": "orbital make-up of the electronic states", "method": {"name": "r²SCAN+rVV10, with Löwdin's projections of the states", "program": "our DFT code", "known_error": "In our tests on 61 crystals, our DFT code and VASP agreed within 0.05 eV on a centre and 1 point on a share nine times in ten, but another choice of orbitals often changes a share by 10 to 60% of itself, and typically moves a centre by 0.1 eV, or by 0.3 for an early metal's d and 0.7 for a metal's p."}, "notes": ["Our DFT code projects the states on free atoms' orbitals, made orthogonal by Löwdin's method, and our own script averages over energy, so counts and shares are approximate.", "A shell's centre is the mean energy of the middle 80% of its filled states, over all its element's atoms, and its marks are the means around their 10% and 90% points. Its count includes its share of the bonds, so a formally empty shell has one too.", "Energies are from the valence-band top, and states are counted down to −12 eV, or −17 for In 5s, In 5p and Se 4p. A shell may have gaps between its marks, so its centre is a mean and needn't be a level. Weight in a distant band can pull a mark far out, and the centre too.", "The shares of the highest filled and the lowest empty state are means over any states that are degenerate with them. Those within 0.3 eV can differ, since a flatter band nearby can outweigh that state.", "The rest of the states lies in shells that aren't named, such as most elements' outer s, or in no orbital, as between the atoms. Most metals' empty p shells aren't projected on, so their neighbours' counts and shares take in part of that weight.", "These states are calculated without spin–orbit coupling, which would split In 5p, Ir 5d and Se 4p, and could mix or swap the make-up of the band edges.", "The remaining notes are on the crystal's structure and ground state.", "The ground state's two gaps alone don't show whether spin–orbit coupling has inverted the bands."], "caution": "The crystal's structure or ground state is in some doubt; see the notes after the results.", "structure": {"cell": {"a": 6.529, "b": 11.382, "c": 6.728, "beta": 108.92}, "sites": [["In", "2a", 0, 0, 0], ["In", "2b", 0, 0.8531, 0.5], ["Ir", "2a", 0, 0.3427, 0], ["Ir", "2a", 0, 0.6808, 0], ["Se", "4c", 0.2164, 0.5055, 0.2134], ["Se", "4c", 0.2444, 0.693, 0.7832], ["Se", "4c", 0.2462, 0.3245, 0.7799]], "relaxed_in": "r²SCAN+rVV10", "starting_structure": "a calculated one from the Alexandria database"}, "values": {"filled_shells": {"In 5s": {"electrons_per_atom": 1.1, "centre_eV": -5.29, "lower_mark_eV": -11.1, "upper_mark_eV": -1.6}, "In 5p": {"electrons_per_atom": 1.5, "centre_eV": null, "lower_mark_eV": null, "upper_mark_eV": -1.2}, "Ir 5d": {"electrons_per_atom": 7.7, "centre_eV": -2.49, "lower_mark_eV": -4.9, "upper_mark_eV": -0.5}, "Se 4p": {"electrons_per_atom": 4.4, "centre_eV": -3.19, "lower_mark_eV": -5.8, "upper_mark_eV": -0.7}}, "shares_within_0.3_eV_of_the_valence_band_top_percent": {"Se 4p": 52, "Ir 5d": 41, "In 5p": 4, "In 5s": 1, "the rest": 3}, "shares_within_0.3_eV_of_the_conduction_band_bottom_percent": {"Se 4p": 41, "Ir 5d": 24, "In 5s": 19, "In 5p": 5, "the rest": 10}, "shares_of_the_highest_filled_state_percent": {"Ir 5d": 49, "Se 4p": 44, "In 5p": 4, "the rest": 2}, "shares_of_the_lowest_empty_state_percent": {"Se 4p": 31, "Ir 5d": 27, "In 5s": 22, "In 5p": 6, "the rest": 14}}, "ground_state": {"method": "r²SCAN+rVV10", "program": "our DFT code", "energy_above_hull_meV_per_atom": 63, "magnetic_order": "none"}, "notes_on_the_results": {"notes": ["Part of In 5p lies far down, among the s bands, which pull its lower mark down to −13.8 eV, and can pull its centre too, which comes out at −6.62 eV, so neither is given as a value.", "The remaining notes are on the crystal's structure and ground state.", "In r²SCAN+rVV10, a gap as narrow as this crystal's is often half the real one, or less."]}, "run_times": {"this_property": ["Our DFT code, r²SCAN+rVV10 single point with density of states (10 atoms, 180 k-points, 900-point k-mesh for the density of states): 43 s on 16 vCPUs (AMD EPYC)."]}}